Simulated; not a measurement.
{"formula": "TlThF5", "space_group": "P2_1/c", "property": "band gap under pressure", "method": {"name": "r²SCAN, from cells of slightly less and more volume with the shape and atoms relaxed, at 0 K", "program": "dft", "known_error": "In our tests of r²SCAN on nine mostly stiff crystals without moments, the gap's dE/d ln V was on average 1.0 eV from the measured one and its dE/dP 7 meV per GPa, though a soft crystal's error per GPa can be many times that."}, "notes": ["The slopes leave out spin–orbit coupling, which can change them.", "The remaining notes are on the crystal's structure and ground state.", "Without spin–orbit coupling, the gap in r²SCAN of a halide of Tl or Pb is typically about 10% too narrow.", "With spin–orbit coupling a gap in r²SCAN is usually too narrow, so it needn't be nearer the real one than the gap without."], "values": {"gap_slope_with_pressure_meV_per_GPa": null, "gap_slope_with_log_volume_eV": null, "least_direct_gap_slope_with_log_volume_eV": null, "hydrostatic_bulk_modulus_GPa": null}, "structure": {"cell": {"a": 8.086, "b": 7.209, "c": 8.951, "beta": 117.8}, "sites": [["Tl", "4e", 0.0781, 0.1306, 0.3475], ["Th", "4e", 0.415, 0.6556, 0.6379], ["F", "4e", 0.1048, 0.683, 0.5025], ["F", "4e", 0.328, 0.1393, 0.2136], ["F", "4e", 0.3349, 0.0786, 0.9271], ["F", "4e", 0.342, 0.5211, 0.1413], ["F", "4e", 0.364, 0.7037, 0.8751]], "relaxed_in": "r²SCAN", "starting_structure": "a calculated one from the Materials Project"}, "ground_state": {"method": "r²SCAN", "program": "dft", "energy_above_hull_meV_per_atom": 0, "band_gap_eV": 5.19, "band_gap_with_spin_orbit_eV": 4.9, "magnetic_order": "none"}, "notes_on_the_results": {"notes": ["Under pressure the structure rearranges, with atoms moving by up to 0.12 Å, so the numbers that follow may be far off, and don't count as results. With 2% less and more volume (steps of 0.02 in ln V), and the shape and atoms relaxed, the pressure changes by +0.73 and −0.63 GPa, which is a bulk modulus of 34.0 GPa. Each 1% of volume changes a by 0.87%, b by 0.19% and c by 0.01%, and the angles too. The r²SCAN gap changes by −58 meV when squeezed and by +60 meV when stretched, so dE/d ln V is 2.94 eV and dE/dP is −86.5 meV per GPa. The least direct gap changes by −54 meV when squeezed and by +42 meV when stretched. Those make no single slope. The squeezed side alone gives a dE/d ln V of 2.70 eV and the stretched side 2.08, and neither counts as a result."]}, "run_times": {"this_property": ["r²SCAN relaxation in a fixed cell, 7 runs (28 atoms, 90 k-points): from 16 s (1 step) to 45 s (5 steps) on 16 vCPUs (AMD EPYC), summing to 4.0 min.", "r²SCAN single point with band energies, 3 runs (28 atoms, 24 k-points): from 10 s to 14 s (both of those: bands at 34 k-points) on 16 vCPUs (AMD EPYC), summing to 35 s.", "Together these used 73 vCPU-minutes."]}}